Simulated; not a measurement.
{"formula": "Ca2Cu5Ga5", "space_group": "Pmmm", "property": "Bader charges", "method": {"name": "r²SCAN, with Bader's analysis of the density", "program": "our DFT code", "known_error": "In our tests on over 100 crystals, our DFT code's and VASP's mean charges of an element differed by 0.01 e in the median, and by about 0.3 e at most, in perchlorates, where our DFT code's match a calculation with all the electrons."}, "notes": ["Sites are numbered by element in the order of the structure's list, and are given only where an element's atoms differ by 0.05 e or more.", "A Bader charge is not an oxidation state: in a salt it's usually smaller, and in an alloy it also counts how the atoms share the space.", "Our own script averages the atoms' charges, and gives any maximum of the density on a bond between two like atoms of a non-metal or metalloid to those atoms.", "Electrons between the atoms, as in an electride, count as an atom's unless the density has a maximum there."], "values": {"mean_charges_e": {"Ca": 1.37, "Cu": -0.38, "Ga": -0.17}, "charges_of_unlike_sites_e": {"Cu1": -0.33, "Cu2": -0.39, "Ga1": -0.38, "Ga2": -0.09, "Ga3": -0.15}, "mean_basin_volumes_Å3": {"Ca": 13.7, "Cu": 16.4, "Ga": 17.3}}, "structure": {"cell": {"a": 3.999, "b": 5.246, "c": 9.329}, "sites": [["Ca", "1a", 0, 0, 0], ["Ca", "1g", 0, 0.5, 0.5], ["Cu", "1d", 0.5, 0, 0.5], ["Cu", "4v", 0.5, 0.2471, 0.2518], ["Ga", "1f", 0.5, 0.5, 0], ["Ga", "2q", 0, 0, 0.3344], ["Ga", "2r", 0, 0.5, 0.1857]], "relaxed_in": "r²SCAN", "starting_structure": "a calculated one from the Alexandria database"}, "ground_state": {"method": "r²SCAN", "program": "our DFT code", "energy_above_hull_meV_per_atom": 52, "magnetic_order": "none"}, "run_times": {"this_property": ["Our DFT code, r²SCAN single point with Bader charges (12 atoms, 448 k-points): 50 s on 4 vCPUs (AMD EPYC)."]}}